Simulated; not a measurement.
{"formula": "Pd3Pt4Cu", "space_group": "C2/m", "property": "orbital make-up of the electronic states", "method": {"name": "r²SCAN, with Löwdin's projections of the states", "program": "our DFT code", "known_error": "In our tests on 61 crystals, our DFT code and VASP agreed within 0.05 eV on a centre and 1 point on a share nine times in ten, but another choice of orbitals often changes a share by 10 to 60% of itself, and typically moves a centre by 0.1 eV, or by 0.3 for an early metal's d and 0.7 for a metal's p."}, "notes": ["Our DFT code projects the states on free atoms' orbitals, made orthogonal by Löwdin's method, and our own script averages over energy, so counts and shares are approximate.", "A shell's centre is the mean energy of the middle 80% of its filled states, over all its element's atoms, and its marks are the means around their 10% and 90% points. Its count includes its share of the bonds, so a formally empty shell has one too.", "Energies are from the Fermi level, and states are counted down to −12 eV. A shell may have gaps between its marks, so its centre is a mean and needn't be a level. Weight in a distant band can pull a mark far out, and the centre too.", "Densities of states are of both spins, and are converged to about 5%, except beside narrow peaks and in dips. Those at the Fermi level are averaged over about 0.1 eV, so beside a steep edge they take in its tail.", "The rest of the states lies in shells that aren't named, such as most elements' outer s, or in no orbital, as between the atoms. Most metals' empty p shells aren't projected on, so their neighbours' counts and shares take in part of that weight.", "These states are calculated without spin–orbit coupling, which would split Pt 5d."], "values": {"filled_shells": {"Pd 4d": {"electrons_per_atom": 9.2, "centre_eV": -2.86, "lower_mark_eV": -5.3, "upper_mark_eV": -0.6}, "Pt 5d": {"electrons_per_atom": 9.0, "centre_eV": -3.16, "lower_mark_eV": -5.5, "upper_mark_eV": -0.6}, "Cu 3d": {"electrons_per_atom": 9.7, "centre_eV": -2.18, "lower_mark_eV": -3.9, "upper_mark_eV": -0.8}}, "states_at_the_fermi_level_per_eV_per_atom": 1.33, "mean_states_per_eV_per_atom_in_ranges_from_the_fermi_level": {"−1.5 to 0 eV": 1.54, "−0.3 to 0 eV": 1.44, "0 to 0.3 eV": 1.12, "0 to 1.5 eV": 0.49}, "shares_at_the_fermi_level_percent": {"Pt 5d": 56, "Pd 4d": 35, "Cu 3d": 3, "the rest": 6}, "states_at_the_fermi_level_per_eV_per_atom_of_its_element": {"Pd 4d": 1.25, "Pt 5d": 1.48, "Cu 3d": 0.36}}, "structure": {"cell": {"a": 8.765, "b": 3.862, "c": 7.769, "beta": 116.55}, "sites": [["Pd", "2a", 0, 0, 0], ["Pd", "4i", 0.4969, 0, 0.2569], ["Pt", "4i", 0.2495, 0, 0.3788], ["Pt", "4i", 0.2506, 0, 0.8708], ["Cu", "2c", 0, 0, 0.5]], "relaxed_in": "r²SCAN", "starting_structure": "a calculated one from the Alexandria database"}, "ground_state": {"method": "r²SCAN", "program": "our DFT code", "energy_above_hull_meV_per_atom": 15, "magnetic_order": "none"}, "notes_on_the_results": {"notes": ["Within 1.5 eV of the Fermi level the density of states, per eV and atom and averaged over about 0.1 eV, is highest (1.76) at the lower end of that range. Within 1.5 eV of the Fermi level it is lowest (0.25) at the upper end of that range."]}, "run_times": {"this_property": ["Our DFT code, r²SCAN single point with density of states (8 atoms, 11×11×11 k-mesh, 19×19×19 k-mesh for the density of states): 93 s on 16 vCPUs (AMD EPYC)."]}}